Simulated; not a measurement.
{"formula": "Sr3Rh2Ga2", "space_group": "Pbcm", "property": "plasma frequency and Fermi velocity", "method": {"name": "r²SCAN", "program": "The DFT code and BoltzTraP2 26.3.1", "known_error": "In our tests on 28 metals, its plasma frequencies missed the measured ones by 13% in the median and were mostly too high, most of all in the magnets Fe and FeSn, at 1.7 and 2.6 times the measured."}, "notes": ["BoltzTraP2 interpolated the bands from 935 irreducible k-points. The sums over the Fermi surface are at 300 K, without spin–orbit coupling. The plasma frequency is Drude's, unscreened. All electrons are taken to have one mean free path λ, which isn't calculated. Correlations that make electrons heavier are left out."], "values": {"plasma_frequency_eV": 1.78, "rms_fermi_velocity_1e5_m_per_s": 2.67, "resistivity_times_mean_free_path_1e-16_ohm_m2": 45.0, "lowest_plasma_frequency_eV": 1.54, "highest_plasma_frequency_eV": 2.0, "resistivity_times_mean_free_path_along_best_axis_1e-16_ohm_m2": 35.7, "resistivity_times_mean_free_path_along_worst_axis_1e-16_ohm_m2": 57.9}, "structure": {"cell": {"a": 6.106, "b": 8.115, "c": 14.073}, "sites": [["Sr", "4d", 0.1349, 0.239, 0.25], ["Sr", "8e", 0.3581, 0.6032, 0.5971], ["Rh", "8e", 0.1353, 0.5262, 0.091], ["Ga", "4c", 0.0877, 0.25, 0], ["Ga", "4d", 0.3222, 0.5874, 0.25]], "relaxed_in": "r²SCAN", "starting_structure": "a calculated one from the Alexandria database"}, "ground_state": {"method": "r²SCAN", "program": "dft", "energy_above_hull_meV_per_atom": 52, "magnetic_order": "none"}, "notes_on_the_results": {"notes": ["The plasma frequency is 2.00 eV along c, 1.76 along b and 1.54 along a, with a root mean square of 1.78. On their own k-mesh, these sums have 0.42 states per eV and atom at the Fermi level.", "The resistivity times λ is 35.7 × 10⁻¹⁶ Ω m² along c, 46.5 along b and 57.9 along a, with a harmonic mean of 45.0."]}, "run_times": {"this_property": ["r²SCAN single point with band energies, 10 runs (28 atoms, 105 k-points): from 34 s (bands at 30 k-points) to 5.2 min (bands at 320 k-points) on 16 vCPUs (Intel Xeon), summing to 30 min.", "BoltzTraP2, band interpolation and Boltzmann transport, 5 runs (28 atoms, 12 bands): from 3 s (30 irreducible k-points) to 5 s (935 irreducible k-points) on 4 vCPUs (AMD EPYC), summing to 17 s.", "Together these used 8.0 vCPU-hours."]}}